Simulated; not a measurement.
{"formula": "AgIn3P2Se2", "space_group": "P-4m2", "property": "point defect", "of": {"defect": "Ag vacancy"}, "method": {"name": "DD-RSH-CAM supercell at one k-point, with the atoms held where r²SCAN+rVV10 left them after a search in PBEsol, and corrected for its size", "program": "VASP 6.6.1, with our DFT code for the band gap and the permittivities, and pydefect 0.10.1 for the correction"}, "notes": ["Those differ slightly, which adds to the error of any difference between the runs, and can by itself fail a check.", "Charges from +1 to −1 were calculated, in a supercell of 64 atoms whose images lie 11.8 Å apart. There, at one mean-value k-point, away from Γ, VASP relaxed seven defect structures with PBEsol, and then, with r²SCAN+rVV10, the best at each charge that the defect held. A relaxation stops, often at its first step in the second functional, once it is predicted to gain under 4 meV more in the first or 8 meV in the second, and that gain is counted. One that runs out of steps may have up to 50 meV left. The size correction (after Kumagai and Oba) uses a static permittivity of 10.3 to 11.2 by axis, from our DFT code's perturbation theory with r²SCAN. That functional gives this crystal a direct gap of only 0.47 eV, so the permittivity is a rough one, from a coarse k-mesh that avoids the points of high symmetry.", "The remaining notes are on the crystal's structure and ground state.", "r²SCAN+rVV10 puts Cu's and Ag's filled d levels too high, so such a compound's gap is typically 0.6 to 1.1 eV too narrow, and can close."], "caution": "Some of these results are doubtful; see the notes after them.", "values": {"host_band_gap_eV": 1.15, "stable_charges": [1, 0, -1], "transition_levels": [{"charges": "+1/0", "above_valence_band_eV": 0.02, "below_conduction_band_eV": 1.14}, {"charges": "0/-1", "above_valence_band_eV": 0.07, "below_conduction_band_eV": 1.09, "kind": "shallow acceptor"}]}, "structure": {"cell": {"a": 4.175, "c": 12.172}, "sites": [["Ag", "1a", 0, 0, 0], ["In", "1d", 0, 0, 0.5], ["In", "2f", 0.5, 0.5, 0.2597], ["P", "2g", 0, 0.5, 0.3795], ["Se", "2g", 0, 0.5, 0.8686]], "relaxed_in": "r²SCAN+rVV10", "starting_structure": "a calculated one, made by putting other elements into a structure from the Materials Project or the Crystallography Open Database and relaxing it with the learned potential PET-OMat"}, "ground_state": {"method": "r²SCAN+rVV10", "program": "our DFT code", "energy_above_hull_meV_per_atom": 12, "magnetic_order": "none"}, "notes_on_the_results": {"notes": ["VASP then ran DD-RSH-CAM on three of the defect's structures and on the perfect cell, with the atoms held. Those are the states that were stable in r²SCAN or might become so, and the hybrid hasn't tested any other charge. The valence-band top is the perfect cell's highest level, moved by r²SCAN's step from its k-point to the true top, and the gap of 1.2 eV is DD-RSH-CAM's by our DFT code. DD-RSH-CAM's share of exact exchange falls from 100% at short range to 11% at long range, which is the inverse of the crystal's electronic permittivity, and is half way between at 0.4 Å.", "As the Fermi level rises through the gap, the defect's charge goes from +1 to 0, then −1. (+1/0) lies 0.02 eV above the valence-band top and 1.14 eV below the conduction-band bottom. (0/−1) is shallow: no deeper state of its hole was found, and a hydrogen-like model with a calculated band mass of 0.57 free-electron masses binds it by roughly 0.065 eV.", "Counting from the valence-band top, the study from r²SCAN+rVV10's energies, in HSE06's gap of 0.9 eV, has (0/−1) shallow, about 0.065 eV from the valence-band top by a hydrogen-like model.", "At a charge of −1, its 4 nearest Se (at first 2.63 Å away) move about 0.25 Å inwards. At a charge of +1, its 4 nearest Se (at first 2.63 Å away) move by 0.2 to 0.6 Å inwards, and two Se have formed a bond of 2.45 Å.", "In DD-RSH-CAM some of the charge is in a band at a charge of 0, so that state is left out.", "These further numbers aren't settled. A state at a charge of 0 isn't counted, since some of the charge is in a band. If it is counted, then by DD-RSH-CAM's own states, at +1, 0 and −1, (0/−1) lies 0.21 eV above the valence-band top. The energy of so spread a hole depends on the cell. At its one k-point, the perfect crystal's highest filled level lies 0.08 eV below the valence-band top, and the hole gains up to 0.17 eV by exchange with itself.", "A shallow level's depth isn't the hybrid's own, since the model takes its mass and permittivity from the study in r²SCAN. The level (+1/0) lies so near the valence-band top that the charge +1 may not be stable."], "on_the_method": {"known_error": "This sort of defect wasn't checked systematically, but donors' levels deeper than 0.1 eV were 0.4 eV from measured ones on average, and anion vacancies' 0.2 eV."}}, "run_times": {"this_property": ["Our DFT code, r²SCAN DFPT permittivity and Born charges with their ground state (8 atoms, 243 k-points, further k-points of its own for the field's response): 40 s on 16 vCPUs (AMD EPYC).", "Our DFT code, RPA@r²SCAN dielectric matrix at one q-point with its ground state (8 atoms, 4 k-points, 885 empty bands, 150 eV screening cutoff): 20 s on 16 vCPUs (AMD EPYC).", "Our DFT code, DD-RSH-CAM single point (8 atoms, 147 k-points): 75 s on 16 vCPUs (AMD EPYC).", "Our DFT code, r²SCAN single point, 2 runs (8 atoms): 8 s (50 k-points) and 14 s (243 k-points) on 4 vCPUs (AMD EPYC).", "Our DFT code, r²SCAN single point with band energies, 2 runs (8 atoms, 128 k-points): 12 s (bands at 3 k-points) and 20 s (bands at 78 k-points) on 4 vCPUs (AMD EPYC).", "Our DFT code, HSE06 single point, 2 runs (8 atoms, 147 k-points): 49 to 68 s each on 16 vCPUs (AMD EPYC).", "Our DFT code, r²SCAN single point with band energies (8 atoms, 147 k-points, bands at 4 k-points): 12 s on 4 vCPUs (AMD EPYC).", "Our DFT code, r²SCAN DFPT permittivity and Born charges with their ground state (8 atoms, 36 k-points): 3.8 min on 4 vCPUs (AMD EPYC).", "Our DFT code, r²SCAN DFPT Γ-point phonons with their ground state (8 atoms, 36 k-points): 12 min on 4 vCPUs (AMD EPYC).", "pydefect, finite-size charge corrections, 8 runs: 2 to 4 s each on 4 vCPUs (AMD EPYC), summing to 20 s.", "Its runs, timed or not, include those on the perfect crystal, and the semilocal search for the defect's structures."]}}